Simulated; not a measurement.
{"formula": "KrF2", "space_group": "I4/mmm", "property": "spin–orbit splittings at the band edges", "method": {"name": "r²SCAN with spin–orbit coupling", "program": "dft", "known_error": "In our tests on 11 semiconductors with no atom heavier than tellurium, r²SCAN's split-off energies were typically 5% under the measured ones (in Carrier and Wei, arXiv:cond-mat/0403409), while its gaps are usually too narrow, and its spin splittings have had only one test against measurement (Sakano et al., arXiv:1205.3005)."}, "notes": ["The bands, and so the gap, were made self-consistent with spin–orbit coupling, with no atom moved.", "The crystal has an inversion, which with time reversal keeps every level twofold, so no band's spins are split.", "Coordinates of k are in the reciprocal axes of the conventional cell.", "The remaining notes are on the crystal's structure and ground state.", "In a crystal of molecules, the gap in r²SCAN+rVV10 was typically 35 to 45% narrower than by G₀W₀ in our tests."], "structure": {"cell": {"a": 4.038, "c": 6.465}, "sites": [["Kr", "2a", 0, 0, 0], ["F", "4e", 0, 0, 0.2942]], "relaxed_in": "r²SCAN+rVV10", "starting_structure": "a measured one from the Crystallography Open Database"}, "values": {"r²SCAN_gap_without_the_coupling_eV": 3.46, "r²SCAN_gap_with_the_coupling_eV": 3.34, "valence_top_at": "zone-boundary point k = (0, 0, 1)", "conduction_bottom_at": "near k = (0, 0, 0.58)", "valence_spin_splitting_meV": 0, "valence_spin_splitting_coefficient_α_eV_Å": 0, "conduction_spin_splitting_meV": 0, "conduction_spin_splitting_coefficient_α_eV_Å": 0}, "ground_state": {"method": "r²SCAN+rVV10", "program": "dft", "energy_above_hull_meV_per_atom": 0, "magnetic_order": "none"}, "notes_on_the_results": {"notes": ["Without the coupling, neither edge is a threefold level that lies clear of the other bands, so no split-off energy is given.", "The remaining notes are on the crystal's structure and ground state.", "Its volume ends 7% smaller than in the measured structure from which it began. The calculation leaves out thermal and zero-point expansion."]}, "run_times": {"this_property": ["r²SCAN single point, 2 runs (3 atoms): 4 s (200 k-points) and 5 s (9×9×9 k-mesh) on 4 vCPUs (AMD EPYC).", "r²SCAN single point with band energies, 2 runs (3 atoms, 200 k-points): 5 s (bands at 108 k-points) and 5 s (bands at 10 k-points) on 4 vCPUs (AMD EPYC).", "r²SCAN+SOC single point with band energies (3 atoms, 200 k-points, with a search for the band edges over many further k-points): 10 s on 4 vCPUs (AMD EPYC).", "Together these used 1.9 vCPU-minutes."]}}